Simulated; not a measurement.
{"formula": "MgSnF6", "space_group": "Fm-3m", "property": "band gap", "method": {"name": "HSE06, without phonons or spin–orbit coupling, but for the values that name the coupling", "program": "dft"}, "notes": ["The change that spin–orbit coupling makes to the gap is from HSE06 made self-consistent with it."], "caution": "The crystal's structure or ground state is in some doubt; see the notes after the results.", "structure": {"cell": {"a": 7.878}, "sites": [["Mg", "4a", 0, 0, 0], ["Sn", "4b", 0.5, 0.5, 0.5], ["F", "24e", 0.2507, 0, 0]], "relaxed_in": "r²SCAN", "starting_structure": "a calculated one from the Open Quantum Materials Database"}, "values": {"band_gap_eV": 7.58, "gap_type": "direct", "valence_top_at": "Γ", "conduction_bottom_at": "Γ", "least_direct_gap_eV": 7.58, "band_gap_with_spin_orbit_eV": 7.57, "least_direct_gap_with_spin_orbit_eV": 7.57}, "ground_state": {"method": "r²SCAN", "program": "dft", "energy_above_hull_meV_per_atom": 12, "band_gap_eV": 6.13, "band_gap_with_spin_orbit_eV": 6.12, "magnetic_order": "none"}, "notes_on_the_results": {"notes": ["The remaining notes are on the crystal's structure and ground state.", "The crystal lies 12 meV per atom above another structure of this formula, one from the Materials Project in space group R-3."], "on_the_method": {"known_error": "In our tests on 19 halides to which it gave over 6 eV, HSE06 was 2 eV narrower than the measured gap on average."}}, "run_times": {"this_property": ["HSE06 single point, 2 runs (8 atoms): 6 s (3×3×3 k-mesh) and 8 s (4×4×4 k-mesh) on 16 vCPUs (AMD EPYC).", "HSE06+SOC single point (8 atoms, 3×3×3 k-mesh): 15 s on 16 vCPUs (AMD EPYC).", "Together these used 7.7 vCPU-minutes."]}}